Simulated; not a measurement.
{"formula": "Mn2CrGe", "space_group": "Fm-3m", "property": "relaxed structure and formation energy", "method": {"name": "r²SCAN", "program": "dft", "known_error": "On magnetic metals in our tests, it missed measured formation enthalpies by 0.08 eV per atom and volumes by 2% on average. Its competing phases and elements may have used any of our builds. Put on one zero, their energies agreed within 0.13 meV per atom in nine of ten, but about one magnetic run in fifty ended in another state."}, "notes": ["A learned potential took the relaxation's first steps, and DFT finished it. No distortion of lower symmetry was looked for, except any that an order of spins or orbitals brings, so the crystal may be unstable against one.", "The hull is built from a list of measured and predicted phases of these elements, in the same method. Most of those were relaxed by a learned potential and then loosely by DFT, which in a few left the potential's cell as it was.", "In our tests the cohesive energies of 22 transition metals missed by 0.4 eV per atom on average, and a compound carries its elements' errors in proportion.", "The states at the Fermi level are averaged over about 0.1 eV.", "Our list of phases has no other structure of this formula, so none was compared.", "r²SCAN puts the magnetic metals Cr, Fe and Co too low in energy beside many of their compounds, so one that has been made can seem unstable, most of all where that element is among its competing phases. In our tests, the formation energies of CoSb, Co₂P, Zr₂Co, HfCo₂, FeGe, FeSi and Cr₃Si lay about 0.1 to 0.2 eV per atom above measured ones, but those of Pt's alloys with Cr or Fe (CrPt₃, FePt, FePt₃ and Fe₃Pt) lay about as far below.", "r²SCAN can give a metal moments that are too large, or that the real one lacks, and can choose the wrong order.", "r²SCAN's large moments on Mn made several metals' volumes over 5% too large in our tests."], "values": {"formation_energy_eV_per_atom": -0.068, "energy_above_hull_meV_per_atom": 68, "cohesive_energy_eV_per_atom": 3.52, "band_gap_eV": 0.0, "states_at_fermi_level_per_eV_per_atom": 0.59, "unenhanced_sommerfeld_coefficient_mJ_per_K2_per_mol_of_atoms": 1.38, "density_g_per_cm3": 6.65, "volume_Å3_per_atom": 14.63, "magnetic_order": "ferrimagnetic", "kind_of_order_is_decided_in_this_method": true, "net_moment_μB_per_formula_unit": 3.97, "dimensions_of_bonding": 3, "is_polar": false, "nearest_neighbours_Å": {"Mn–Cr": 2.67, "Mn–Ge": 2.67}, "neighbours": {"Mn": "4 Ge at 2.67 Å, 4 Cr at 2.67 Å and 6 Mn at 3.08 Å", "Cr": "8 Mn at 2.67 Å and 6 Ge at 3.08 Å", "Ge": "8 Mn at 2.67 Å and 6 Cr at 3.08 Å"}, "lowest_mixture_of_other_formulas": [{"formula": "Mn5Ge3", "space_group": "P6_3/mcm", "share_of_atoms": 0.4, "formation_energy_eV_per_atom": -0.193, "structure_is_from": "the Materials Project"}, {"formula": "Mn5Ge2", "space_group": "Ibam", "share_of_atoms": 0.35, "formation_energy_eV_per_atom": -0.169, "structure_is_from": "the Materials Project"}, {"formula": "Cr", "share_of_atoms": 0.25}], "energy_above_that_mixture_meV_per_atom": 68}, "structure": {"cell": {"a": 6.163}, "sites": [["Mn", "8c", 0.25, 0.25, 0.25], ["Cr", "4a", 0, 0, 0], ["Ge", "4b", 0.5, 0.5, 0.5]], "relaxed_in": "r²SCAN", "before_relaxation": {"source": "a calculated one from the Alexandria database", "space_group": "Fm-3m", "cell": {"a": 5.695}, "sites": [["Mn", "8c", 0.25, 0.25, 0.25], ["Cr", "4a", 0, 0, 0], ["Ge", "4b", 0.5, 0.5, 0.5]]}}, "notes_on_the_results": {"notes": ["The formation energy is relative to antiferromagnetic δ-Mn (lower in r²SCAN than its usual form), antiferromagnetic bcc Cr and diamond Ge."]}, "run_times": {"relaxation_and_ground_state": ["The learned potential PET-OMat, first guess at the structure, which DFT may not use (4 atoms): 10 s on 4 vCPUs (AMD EPYC).", "r²SCAN single point, 14 runs (spin-polarised): from 4 s (4 atoms, 9×9×9 k-mesh, light settings) to 18 s (8 atoms, 512 k-points, light settings) on 4 vCPUs, summing to 1.9 min.", "r²SCAN single point (8 atoms, 864 k-points, spin-polarised): 12 s on 16 vCPUs (Intel Xeon).", "r²SCAN relaxation, 2 runs (4 atoms, 9×9×9 k-mesh, spin-polarised): 6 s (3 steps) and 13 s (7 steps) on 4 vCPUs (Intel Xeon).", "r²SCAN relaxation, 2 runs (spin-polarised): 7 s (4 atoms, 15×15×15 k-mesh, 4 steps) and 8 s (8 atoms, 392 k-points, 7 steps) on 16 vCPUs.", "r²SCAN single point with band energies (4 atoms, 15×15×15 k-mesh, bands at 132 k-points, spin-polarised): 11 s on 4 vCPUs (Intel Xeon).", "Together these used 18 vCPU-minutes."]}}